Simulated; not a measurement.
{"formula": "La3Cu4Sn4", "space_group": "Immm", "property": "optical response and colour of a metal", "method": {"name": "r²SCAN", "program": "dft", "known_error": "In our tests on 21 metals, its reflectance near 633 nm missed the measured one by 4 percentage points in the median, but by 19 to 28 in copper, TiN and AuAl₂, and in an earlier test by 38 in VN."}, "notes": ["The spectrum is that of independent particles, without local fields or spin–orbit coupling. The free electrons' damping isn't calculated, but taken as 0.1 eV. The transitions between bands are smeared by 0.1 eV, and their lifetimes, which would smooth peaks and dips, are left out.", "A reflectance is a flat surface's at normal incidence, and the colour is that of its mirror reflection in daylight. They and ε are means over polarisations. The film is free-standing and has that mean ε, and the sunlight is AM1.5G. The sphere is far smaller than the wavelength, and a value for a range is a mean over photon energy.", "r²SCAN puts the filled d bands of Cu too high, so any transitions from them begin too low, in a true metal by some tenths of an eV. r²SCAN misplaces the f levels of La, so the transitions from or to them are unreliable.", "The lowest plasmon is taken as the first energy at which ε₁ rises through zero with an ε₂ under 2, or under 5 if that zero is sharp. The strongest peak of energy loss can lie far higher. Over 8 eV ε₁ often grazes zero, so the plasmon can be many eV wide, and another zero could have counted. Its energy hasn't been tested against measurement."], "values": {"unscreened_plasma_energy_of_free_electrons_eV": 2.78, "least_unscreened_plasma_energy_over_polarisations_eV": 2.4, "polarisation_of_plasmon_and_onset": "along a", "lowest_plasmon_eV": 13.09, "interband_onset_eV": null, "reflectance_percent": {"450 nm": 51, "550 nm": 50, "633 nm": 50, "650 nm": 49}, "permittivity_at_633_nm": {"ε1": 7.5, "ε2": 20}, "interband_ε2": {"0.5 eV": 26, "0.75 eV": 14, "1 eV": 16, "1.25 eV": 27, "1.5 eV": 21, "2 eV": 20, "3 eV": 15, "5 eV": 10}, "colour_CIELAB": {"L*": 76, "a*": 0, "b*": -1, "C*": 1}, "sunlight_absorbed_by_an_opaque_piece_percent": 50, "daylight_through_a_10_nm_film_percent": 22, "width_of_hyperbolic_range_eV": 0.0, "absorption_of_a_small_sphere_in_water_um2_per_um3": {"400 to 700 nm": 13, "700 to 1350 nm": 4.5}, "mean_interband_ε2_from_800_to_2500_nm": 20}, "structure": {"cell": {"a": 4.66, "b": 7.077, "c": 15.28}, "sites": [["La", "2a", 0, 0, 0], ["La", "4j", 0.5, 0, 0.3641], ["Cu", "8l", 0, 0.3218, 0.3351], ["Sn", "4h", 0, 0.1975, 0.5], ["Sn", "4i", 0, 0, 0.2166]], "relaxed_in": "r²SCAN", "starting_structure": "a calculated one from the Alexandria database"}, "ground_state": {"method": "r²SCAN", "program": "dft", "energy_above_hull_meV_per_atom": 7, "magnetic_order": "none"}, "notes_on_the_results": {"notes": ["The free electrons' plasma energy is 2.78 eV (3.4 along a, 2.5 along b and 2.4 along c). The plasmon is given for light polarised along a, where the crystal conducts best. That polarisation's ε₁ first rises through zero at 0.78 eV, but with an ε₂ of 15 that is too damped to count as a plasmon. The lowest zero that is sharp, or has little loss, is the plasmon at 13.09 eV.", "Up to 8 eV, the mean ε₂ of the transitions between bands has a local peak of 27 at 1.3 eV. For light polarised along a, the ε₂ of the transitions between bands is already over 1 at 0.3 eV, the lowest energy that is looked at, so no onset is given. A clear window, in which it stays under 1 just above the plasmon, is looked for only where the plasmon lies under 5 eV.", "At 633 nm, depending on the polarisation, it reflects 48% along a, 49% along b and 51% along c, a contrast of 3 points.", "The absorption of a small sphere of it in water has no strong, clear peak between 0.5 and 5 eV, but rises to 54 μm² per μm³ by 5 eV. The sphere's plasmon needs ε₁ near −3.5 and a small ε₂.", "From 3.47 eV to 4.09 eV, ε₁ is negative for one polarisation and positive for another, and that is the widest of several such stretches. But to count as hyperbolic it has to be larger in size than ε₂ in both, and no such range is 0.05 eV wide. Within that stretch it comes nearest at 3.67 eV, where ε is 1.3 + 11i along a, −0.85 + 9.4i along b and −1.4 + 12i along c."]}, "run_times": {"this_property": ["r²SCAN single point with independent-particle optics (11 atoms, 240 k-points, 60-point k-mesh for the optics, 190 bands, k·p interpolation between the k-points): 2.0 min on 4 vCPUs (AMD EPYC)."]}}